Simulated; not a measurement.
{"material": "amorphous La₀.₆Si₀.₄O₁.₇ on GaN", "family": "amorphous insulators on GaN and silicon carbide", "design": {"channel": "GaN", "host": "La", "guest": "Si", "share": 0.4, "nitrogen": 0}, "what": "one periodic stack of amorphous La₀.₆Si₀.₄O₁.₇ and GaN(0001), with two interfaces", "formula": "Ga120La24H18N120O77Si16", "method": "Quenched from the melt with the learned potential PET-MAD, and partly relaxed in r²SCAN with the channel's inner planes held. The barriers use this stack's line-up, HSE06 edges for the channel, and dielectric-dependent PBE0 edges for the vibrating glass. The channel is two mirrored halves, whose backs are capped with hydrogen and face each other across a gap.", "check_against_measurements": {"summary": "Barriers for holes were compared with 18 photoemission values from three groups, mostly of simple oxides on GaN. A change of insulator within one group's values was 0.63 eV off, against 1.03 eV for predicting no change, but among the metal oxides alone it was hardly better than predicting no change. Barriers for electrons failed the same check (1.6 eV off, no better than no change), and oxynitrides, the interface's own dipole and the other properties are unchecked.", "properties": {"barrier for holes": {"bar": "missed, with an error in a change of 0.63 eV, where 0.5 was allowed and predicting no change gives 1.03", "least_change_taken_as_resolved": "0.65 eV"}}, "failed": {"barrier for electrons": "an error in a change of 1.63 eV, against a bar of 0.50 and 1.60 for predicting no change"}}, "known_limit": "Against 12 measured cases on GaN and SiC, ten of this method's conduction edges were within about 0.8 eV, as often high as low. MgO's was about 3 eV too low, and that of an oxide of Al and Ti 1.5 eV too high. So a change in the barrier for electrons between insulators was no better than predicting none.", "caveats": ["By our own rule, a cell is partly crystallised if its cations' strongest Bragg peak is over half a perfect crystal's. Glassy ones have 0.15 to 0.4 of it, and some lie between.", "The hybrid's gaps of these glasses can miss those of real films by about 2 eV either way. Silica's is 9.9 eV against a measured 8.9 (Afanas'ev and Stesmans, 2000), and MgO's barriers on GaN are 2.3 eV for holes and 0.1 for electrons, against a measured 1.2 and 2.8 (Supardan and colleagues, 2019)."], "against_photoemission": "This very pair wasn't compared. In the check's La₂O₃ on GaN, the barrier for holes is 0.97 eV below one group's measured value. This design may miss by another amount.", "quench_ps": 14.1, "partly_crystallised": false, "strongest_bragg_peak_of_the_cations": 0.261, "barriers_ev": {"electrons": 2.195, "holes": 1.164}, "r2scan_gap_at_one_k_point_ev": 2.021, "largest_force_left_ev_angstrom": 0.111, "structure_from_learned_potential": {"lattice_angstrom": [[9.567, 5.524, 0.0], [-9.567, 5.524, 0.0], [0.0, 0.0, 48.681]], "sites_fractional": [["Ga", 0.9992, 0.498, 0.5692], ["Ga", 0.1665, 0.8304, 0.5727], ["Ga", 0.9989, 0.993, 0.5755], ["Ga", 0.1668, 0.3318, 0.5771], ["Ga", 0.3346, 0.6667, 0.5784], ["Ga", 0.3332, 0.165, 0.569], ["Ga", 0.4995, 0.4993, 0.5756], ["Ga", 0.6643, 0.8314, 0.5784], ["Ga", 0.4967, 0.9958, 0.5784], ["Ga", 0.6627, 0.3268, 0.5784], ["Ga", 0.8322, 0.6657, 0.5755], ["Ga", 0.8286, 0.1632, 0.5793], ["N", 0.1678, 0.6635, 0.5621], ["N", 0.333, 0.9981, 0.5621], ["N", 0.1641, 0.1633, 0.563], ["N", 0.331, 0.4983, 0.5634], ["N", 0.4992, 0.8319, 0.5639], ["N", 0.5009, 0.3318, 0.5626], ["N", 0.6673, 0.6672, 0.5633], ["N", 0.8339, 0.9992, 0.5647], ["N", 0.6644, 0.1629, 0.5641], ["N", 0.8296, 0.4962, 0.5637], ["N", 0.998, 0.8293, 0.5613], ["N", 0.9973, 0.3287, 0.5639], ["Ga", 0.1689, 0.667, 0.5218], ["Ga", 0.3347, 0.999, 0.5218], ["Ga", 0.1648, 0.1662, 0.5222], ["Ga", 0.3331, 0.5004, 0.5234], ["Ga", 0.5003, 0.8332, 0.5238], ["Ga", 0.5021, 0.3351, 0.5222], ["Ga", 0.6668, 0.6679, 0.5232], ["Ga", 0.8323, 0.9996, 0.5239], ["Ga", 0.6664, 0.1658, 0.524], ["Ga", 0.831, 0.4995, 0.5225], ["Ga", 0.9991, 0.8329, 0.522], ["Ga", 0.9991, 0.3302, 0.5227], ["N", 0.0, 0.5, 0.5099], ["N", 0.1667, 0.8333, 0.5099], ["N", 0.0, 0.0, 0.5099], ["N", 0.1667, 0.3333, 0.5099], ["N", 0.3333, 0.6667, 0.5099], ["N", 0.3333, 0.1667, 0.5099], ["N", 0.5, 0.5, 0.5099], ["N", 0.6667, 0.8333, 0.5099], ["N", 0.5, 0.0, 0.5099], ["N", 0.6667, 0.3333, 0.5099], ["N", 0.8333, 0.6667, 0.5099], ["N", 0.8333, 0.1667, 0.5099], ["Ga", 0.0, 0.5, 0.4697], ["Ga", 0.1667, 0.8333, 0.4697], ["Ga", 0.0, 0.0, 0.4697], ["Ga", 0.1667, 0.3333, 0.4697], ["Ga", 0.3333, 0.6667, 0.4697], ["Ga", 0.3333, 0.1667, 0.4697], ["Ga", 0.5, 0.5, 0.4697], ["Ga", 0.6667, 0.8333, 0.4697], ["Ga", 0.5, 0.0, 0.4697], ["Ga", 0.6667, 0.3333, 0.4697], ["Ga", 0.8333, 0.6667, 0.4697], ["Ga", 0.8333, 0.1667, 0.4697], ["N", 0.1667, 0.6667, 0.4565], ["N", 0.3333, 1.0, 0.4565], ["N", 0.1667, 0.1667, 0.4565], ["N", 0.3333, 0.5, 0.4565], ["N", 0.5, 0.8333, 0.4565], ["N", 0.5, 0.3333, 0.4565], ["N", 0.6667, 0.6667, 0.4565], ["N", 0.8333, 1.0, 0.4565], ["N", 0.6667, 0.1667, 0.4565], ["N", 0.8333, 0.5, 0.4565], ["N", 0.0, 0.8333, 0.4565], ["N", 1.0, 0.3333, 0.4565], ["Ga", 0.1667, 0.6667, 0.4163], ["Ga", 0.3333, 1.0, 0.4163], ["Ga", 0.1667, 0.1667, 0.4163], ["Ga", 0.3333, 0.5, 0.4163], ["Ga", 0.5, 0.8333, 0.4163], ["Ga", 0.5, 0.3333, 0.4163], ["Ga", 0.6667, 0.6667, 0.4163], ["Ga", 0.8333, 1.0, 0.4163], ["Ga", 0.6667, 0.1667, 0.4163], ["Ga", 0.8333, 0.5, 0.4163], ["Ga", 0.0, 0.8333, 0.4163], ["Ga", 1.0, 0.3333, 0.4163], ["N", 0.0, 0.5, 0.4032], ["N", 0.1667, 0.8333, 0.4032], ["N", 0.0, 0.0, 0.4032], ["N", 0.1667, 0.3333, 0.4032], ["N", 0.3333, 0.6667, 0.4032], ["N", 0.3333, 0.1667, 0.4032], ["N", 0.5, 0.5, 0.4032], ["N", 0.6667, 0.8333, 0.4032], ["N", 0.5, 0.0, 0.4032], ["N", 0.6667, 0.3333, 0.4032], ["N", 0.8333, 0.6667, 0.4032], ["N", 0.8333, 0.1667, 0.4032], ["Ga", 0.0, 0.5, 0.363], ["Ga", 0.1667, 0.8333, 0.363], ["Ga", 0.0, 0.0, 0.363], ["Ga", 0.1667, 0.3333, 0.363], ["Ga", 0.3333, 0.6667, 0.363], ["Ga", 0.3333, 0.1667, 0.363], ["Ga", 0.5, 0.5, 0.363], ["Ga", 0.6667, 0.8333, 0.363], ["Ga", 0.5, 0.0, 0.363], ["Ga", 0.6667, 0.3333, 0.363], ["Ga", 0.8333, 0.6667, 0.363], ["Ga", 0.8333, 0.1667, 0.363], ["N", 0.1667, 0.6667, 0.3498], ["N", 0.3333, 1.0, 0.3498], ["N", 0.1667, 0.1667, 0.3498], ["N", 0.3333, 0.5, 0.3498], ["N", 0.5, 0.8333, 0.3498], ["N", 0.5, 0.3333, 0.3498], ["N", 0.6667, 0.6667, 0.3498], ["N", 0.8333, 1.0, 0.3498], ["N", 0.6667, 0.1667, 0.3498], ["N", 0.8333, 0.5, 0.3498], ["N", 0.0, 0.8333, 0.3498], ["N", 1.0, 0.3333, 0.3498], ["H", 0.3333, 1.0, 0.3289], ["H", 0.1667, 0.1667, 0.3289], ["H", 0.3333, 0.5, 0.3289], ["H", 0.5, 0.8333, 0.3289], ["H", 0.6667, 0.6667, 0.3289], ["H", 0.6667, 0.1667, 0.3289], ["H", 0.8333, 0.5, 0.3289], ["H", 0.0, 0.8333, 0.3289], ["H", 1.0, 0.3333, 0.3289], ["Ga", 0.9976, 0.4942, 0.9993], ["Ga", 0.1663, 0.8276, 0.9992], ["Ga", 0.0067, 0.9988, 0.9982], ["Ga", 0.1795, 0.3301, 0.0014], ["Ga", 0.332, 0.6641, 0.9994], ["Ga", 0.3327, 0.1608, 0.0002], ["Ga", 0.5038, 0.5077, 0.0044], ["Ga", 0.6717, 0.8397, 0.0026], ["Ga", 0.5036, 0.0028, 0.9972], ["Ga", 0.6644, 0.3348, 0.9993], ["Ga", 0.8353, 0.6679, 0.0004], ["Ga", 0.8389, 0.1653, 0.0001], ["N", 0.1644, 0.6614, 0.0127], ["N", 0.335, 0.9949, 0.0124], ["N", 0.1685, 0.1603, 0.014], ["N", 0.3359, 0.5038, 0.0148], ["N", 0.5003, 0.8344, 0.0121], ["N", 0.4976, 0.3337, 0.013], ["N", 0.6736, 0.6727, 0.015], ["N", 0.8415, 0.0014, 0.0134], ["N", 0.6698, 0.1686, 0.012], ["N", 0.8332, 0.4997, 0.0125], ["N", 0.002, 0.8317, 0.0127], ["N", 0.0078, 0.3325, 0.0123], ["Ga", 0.1662, 0.666, 0.0529], ["Ga", 0.3337, 0.9988, 0.0528], ["Ga", 0.1666, 0.1652, 0.0536], ["Ga", 0.3329, 0.5009, 0.0543], ["Ga", 0.4993, 0.8337, 0.0529], ["Ga", 0.4995, 0.3324, 0.0535], ["Ga", 0.6685, 0.668, 0.0545], ["Ga", 0.8356, 0.0009, 0.0535], ["Ga", 0.6667, 0.1665, 0.0526], ["Ga", 0.8335, 0.5, 0.0531], ["Ga", 0.0006, 0.8337, 0.053], ["Ga", 0.0012, 0.3335, 0.0529], ["N", 0.0, 0.5, 0.0665], ["N", 0.1667, 0.8333, 0.0665], ["N", 0.0, 0.0, 0.0665], ["N", 0.1667, 0.3333, 0.0665], ["N", 0.3333, 0.6667, 0.0665], ["N", 0.3333, 0.1667, 0.0665], ["N", 0.5, 0.5, 0.0665], ["N", 0.6667, 0.8333, 0.0665], ["N", 0.5, 0.0, 0.0665], ["N", 0.6667, 0.3333, 0.0665], ["N", 0.8333, 0.6667, 0.0665], ["N", 0.8333, 0.1667, 0.0665], ["Ga", 0.0, 0.5, 0.1067], ["Ga", 0.1667, 0.8333, 0.1067], ["Ga", 0.0, 0.0, 0.1067], ["Ga", 0.1667, 0.3333, 0.1067], ["Ga", 0.3333, 0.6667, 0.1067], ["Ga", 0.3333, 0.1667, 0.1067], ["Ga", 0.5, 0.5, 0.1067], ["Ga", 0.6667, 0.8333, 0.1067], ["Ga", 0.5, 0.0, 0.1067], ["Ga", 0.6667, 0.3333, 0.1067], ["Ga", 0.8333, 0.6667, 0.1067], ["Ga", 0.8333, 0.1667, 0.1067], ["N", 0.1667, 0.6667, 0.1199], ["N", 0.3333, 1.0, 0.1199], ["N", 0.1667, 0.1667, 0.1199], ["N", 0.3333, 0.5, 0.1199], ["N", 0.5, 0.8333, 0.1199], ["N", 0.5, 0.3333, 0.1199], ["N", 0.6667, 0.6667, 0.1199], ["N", 0.8333, 1.0, 0.1199], ["N", 0.6667, 0.1667, 0.1199], ["N", 0.8333, 0.5, 0.1199], ["N", 0.0, 0.8333, 0.1199], ["N", 1.0, 0.3333, 0.1199], ["Ga", 0.1667, 0.6667, 0.1601], ["Ga", 0.3333, 1.0, 0.1601], ["Ga", 0.1667, 0.1667, 0.1601], ["Ga", 0.3333, 0.5, 0.1601], ["Ga", 0.5, 0.8333, 0.1601], ["Ga", 0.5, 0.3333, 0.1601], ["Ga", 0.6667, 0.6667, 0.1601], ["Ga", 0.8333, 1.0, 0.1601], ["Ga", 0.6667, 0.1667, 0.1601], ["Ga", 0.8333, 0.5, 0.1601], ["Ga", 0.0, 0.8333, 0.1601], ["Ga", 1.0, 0.3333, 0.1601], ["N", 0.0, 0.5, 0.1732], ["N", 0.1667, 0.8333, 0.1732], ["N", 0.0, 0.0, 0.1732], ["N", 0.1667, 0.3333, 0.1732], ["N", 0.3333, 0.6667, 0.1732], ["N", 0.3333, 0.1667, 0.1732], ["N", 0.5, 0.5, 0.1732], ["N", 0.6667, 0.8333, 0.1732], ["N", 0.5, 0.0, 0.1732], ["N", 0.6667, 0.3333, 0.1732], ["N", 0.8333, 0.6667, 0.1732], ["N", 0.8333, 0.1667, 0.1732], ["Ga", 0.0, 0.5, 0.2134], ["Ga", 0.1667, 0.8333, 0.2134], ["Ga", 0.0, 0.0, 0.2134], ["Ga", 0.1667, 0.3333, 0.2134], ["Ga", 0.3333, 0.6667, 0.2134], ["Ga", 0.3333, 0.1667, 0.2134], ["Ga", 0.5, 0.5, 0.2134], ["Ga", 0.6667, 0.8333, 0.2134], ["Ga", 0.5, 0.0, 0.2134], ["Ga", 0.6667, 0.3333, 0.2134], ["Ga", 0.8333, 0.6667, 0.2134], ["Ga", 0.8333, 0.1667, 0.2134], ["N", 0.1667, 0.6667, 0.2266], ["N", 0.3333, 1.0, 0.2266], ["N", 0.1667, 0.1667, 0.2266], ["N", 0.3333, 0.5, 0.2266], ["N", 0.5, 0.8333, 0.2266], ["N", 0.5, 0.3333, 0.2266], ["N", 0.6667, 0.6667, 0.2266], ["N", 0.8333, 1.0, 0.2266], ["N", 0.6667, 0.1667, 0.2266], ["N", 0.8333, 0.5, 0.2266], ["N", 0.0, 0.8333, 0.2266], ["N", 1.0, 0.3333, 0.2266], ["H", 0.3333, 1.0, 0.2475], ["H", 0.1667, 0.1667, 0.2475], ["H", 0.3333, 0.5, 0.2475], ["H", 0.5, 0.8333, 0.2475], ["H", 0.6667, 0.6667, 0.2475], ["H", 0.6667, 0.1667, 0.2475], ["H", 0.8333, 0.5, 0.2475], ["H", 0.0, 0.8333, 0.2475], ["H", 1.0, 0.3333, 0.2475], ["O", 0.5996, 0.9016, 0.8594], ["Si", 0.0142, 0.8191, 0.6234], ["Si", 0.489, 0.7625, 0.8438], ["Si", 0.6856, 0.6385, 0.8288], ["La", 0.5244, 0.1777, 0.7312], ["O", 0.8643, 0.6842, 0.6137], ["O", 0.5316, 0.366, 0.7604], ["O", 0.8683, 0.0412, 0.8746], ["O", 0.4216, 0.2727, 0.8876], ["O", 0.3904, 0.0781, 0.6656], ["O", 0.0162, 0.9637, 0.6134], ["La", 0.9378, 0.85, 0.6906], ["O", 0.3387, 0.0535, 0.8346], ["O", 0.6721, 0.0084, 0.9092], ["Si", 0.108, 0.4662, 0.6903], ["La", 0.0341, 0.9636, 0.8583], ["La", 0.7585, 0.5827, 0.7545], ["O", 0.8274, 0.1643, 0.6169], ["O", 0.8265, 0.7663, 0.8436], ["Si", 0.7166, 0.0329, 0.8769], ["O", 0.5801, 0.6637, 0.6601], ["O", 0.5349, 0.558, 0.9668], ["O", 0.1176, 0.5528, 0.8934], ["O", 0.0403, 0.1322, 0.8212], ["O", 0.7214, 0.8065, 0.7365], ["La", 0.992, 0.1402, 0.6432], ["O", 0.127, 0.9773, 0.7994], ["O", 0.6849, 0.8366, 0.9635], ["O", 0.3422, 0.6927, 0.8608], ["O", 0.2033, 0.5755, 0.667], ["O", 0.3058, 0.4009, 0.9098], ["Si", 0.3573, 0.7697, 0.7889], ["O", 0.4071, 0.3281, 0.8112], ["La", 0.3352, 0.4933, 0.6414], ["O", 0.9572, 0.2634, 0.9145], ["O", 0.9596, 0.82, 0.739], ["O", 0.1498, 0.2102, 0.7723], ["O", 0.5494, 0.6549, 0.8402], ["O", 0.3201, 0.6632, 0.6153], ["O", 0.6672, 0.5028, 0.8463], ["La", 0.1549, 0.4356, 0.9391], ["O", 0.6346, 0.6868, 0.9212], ["Si", 0.6473, 0.8229, 0.6486], ["La", 0.4501, 0.3542, 0.9416], ["La", 0.1622, 0.6779, 0.7384], ["O", 0.8093, 0.5997, 0.6937], ["O", 0.9661, 0.5962, 0.7688], ["O", 0.8456, 0.1532, 0.9626], ["Si", 0.8815, 0.9115, 0.7455], ["O", 0.6243, 0.2919, 0.8051], ["O", 0.342, 0.146, 0.9622], ["Si", 0.6729, 0.6902, 0.9534], ["Si", 0.213, 0.7036, 0.8777], ["O", 0.7871, 0.4686, 0.9076], ["O", 0.4097, 0.8125, 0.7579], ["La", 0.1637, 0.2427, 0.7215], ["O", 0.147, 0.8156, 0.6098], ["O", 0.1536, 0.1041, 0.6746], ["O", 0.6674, 0.8363, 0.6157], ["O", 0.1213, 0.7315, 0.8552], ["La", 0.6556, 0.4957, 0.6454], ["Si", 0.2863, 0.0037, 0.8041], ["La", 0.6298, 0.1402, 0.6458], ["Si", 0.0554, 0.0751, 0.7918], ["O", 0.6988, 0.6289, 0.7967], ["O", 0.9079, 0.9701, 0.7768], ["O", 0.032, 0.0013, 0.9603], ["O", 0.1585, 0.3083, 0.6141], ["O", 0.7399, 0.3869, 0.7261], ["O", 0.5475, 0.8829, 0.6605], ["O", 0.2643, 0.8476, 0.7964], ["La", 0.7401, 0.2428, 0.9354], ["O", 0.8041, 0.9182, 0.6627], ["O", 0.0631, 0.3087, 0.6803], ["O", 0.2353, 0.6063, 0.7891], ["O", 0.7335, 0.3559, 0.6717], ["O", 0.9685, 0.8232, 0.9011], ["O", 0.6128, 0.0629, 0.7108], ["La", 0.2039, 0.983, 0.9319], ["O", 0.9724, 0.4696, 0.961], ["O", 0.9567, 0.0401, 0.7232], ["O", 0.2206, 0.3159, 0.8592], ["O", 0.4062, 0.3297, 0.6619], ["La", 0.7487, 0.6317, 0.8877], ["O", 0.1872, 0.4833, 0.7198], ["Si", 0.2775, 0.2816, 0.8873], ["O", 0.2412, 0.3347, 0.9657], ["La", 0.2961, 0.8206, 0.6509], ["O", 0.8106, 0.6776, 0.9608], ["O", 0.2778, 0.8187, 0.9028], ["O", 0.5059, 0.4962, 0.6123], ["La", 0.2316, 0.3844, 0.812], ["O", 0.4669, 0.9938, 0.6148], ["La", 0.5337, 0.8448, 0.7129], ["Si", 0.8151, 0.4556, 0.6974], ["O", 0.6448, 0.3424, 0.9618], ["O", 0.2993, 0.8037, 0.7037], ["O", 0.7285, 0.179, 0.8668], ["La", 0.985, 0.633, 0.9313], ["O", 0.6576, 0.3281, 0.6154], ["O", 0.3492, 0.2017, 0.7098], ["O", 0.1435, 0.8043, 0.9614], ["O", 0.3895, 0.1156, 0.7805], ["La", 0.5564, 0.2544, 0.8499], ["La", 0.4683, 0.8244, 0.9328], ["La", 0.0302, 0.6027, 0.8129], ["O", 0.3193, 0.6525, 0.9613], ["La", 0.8988, 0.0326, 0.9295], ["O", 0.9817, 0.4987, 0.6986], ["La", 0.9954, 0.3143, 0.8688], ["Si", 0.3265, 0.1742, 0.6759], ["O", 0.0459, 0.8092, 0.6552], ["Si", 0.4932, 0.2893, 0.7898], ["O", 0.0469, 0.4215, 0.8271], ["O", 0.5152, 0.0055, 0.9589], ["O", 0.1517, 0.1253, 0.8978], ["O", 0.471, 0.8048, 0.8127]]}, "structure_after_r2scan": {"lattice_angstrom": [[9.567, 5.524, 0.0], [-9.567, 5.524, 0.0], [0.0, 0.0, 48.681]], "sites_fractional": [["Ga", 0.9992, 0.4983, 0.5701], ["Ga", 0.1655, 0.8303, 0.5734], ["Ga", 0.9982, 0.993, 0.5761], ["Ga", 0.1665, 0.332, 0.5775], ["Ga", 0.3342, 0.667, 0.5785], ["Ga", 0.3333, 0.1649, 0.57], ["Ga", 0.4989, 0.4992, 0.576], ["Ga", 0.6641, 0.8313, 0.5786], ["Ga", 0.4967, 0.9962, 0.5791], ["Ga", 0.6624, 0.3267, 0.5791], ["Ga", 0.8315, 0.6657, 0.5758], ["Ga", 0.8275, 0.163, 0.5801], ["N", 0.1672, 0.6642, 0.5622], ["N", 0.3322, 0.9975, 0.5624], ["N", 0.164, 0.1631, 0.5633], ["N", 0.3306, 0.4983, 0.5634], ["N", 0.4996, 0.8326, 0.564], ["N", 0.5006, 0.3316, 0.5628], ["N", 0.6668, 0.6671, 0.5633], ["N", 0.8335, 0.9994, 0.5648], ["N", 0.6642, 0.1632, 0.5644], ["N", 0.8296, 0.4964, 0.5638], ["N", 0.9975, 0.8296, 0.5616], ["N", 0.9967, 0.3288, 0.5641], ["Ga", 0.1687, 0.6671, 0.5222], ["Ga", 0.3346, 0.999, 0.5223], ["Ga", 0.165, 0.1662, 0.5226], ["Ga", 0.333, 0.5005, 0.5236], ["Ga", 0.5004, 0.8335, 0.5241], ["Ga", 0.502, 0.3349, 0.5226], ["Ga", 0.6667, 0.6679, 0.5234], ["Ga", 0.8323, 0.9997, 0.5242], ["Ga", 0.6663, 0.1658, 0.5244], ["Ga", 0.831, 0.4994, 0.5229], ["Ga", 0.9991, 0.833, 0.5223], ["Ga", 0.9989, 0.3303, 0.5231], ["N", 0.0, 0.5, 0.5099], ["N", 0.1667, 0.8333, 0.5099], ["N", 0.0, 0.0, 0.5099], ["N", 0.1667, 0.3333, 0.5099], ["N", 0.3333, 0.6667, 0.5099], ["N", 0.3333, 0.1667, 0.5099], ["N", 0.5, 0.5, 0.5099], ["N", 0.6667, 0.8333, 0.5099], ["N", 0.5, 0.0, 0.5099], ["N", 0.6667, 0.3333, 0.5099], ["N", 0.8333, 0.6667, 0.5099], ["N", 0.8333, 0.1667, 0.5099], ["Ga", 0.0, 0.5, 0.4697], ["Ga", 0.1667, 0.8333, 0.4697], ["Ga", 0.0, 0.0, 0.4697], ["Ga", 0.1667, 0.3333, 0.4697], ["Ga", 0.3333, 0.6667, 0.4697], ["Ga", 0.3333, 0.1667, 0.4697], ["Ga", 0.5, 0.5, 0.4697], ["Ga", 0.6667, 0.8333, 0.4697], ["Ga", 0.5, 0.0, 0.4697], ["Ga", 0.6667, 0.3333, 0.4697], ["Ga", 0.8333, 0.6667, 0.4697], ["Ga", 0.8333, 0.1667, 0.4697], ["N", 0.1667, 0.6667, 0.4565], ["N", 0.3333, 1.0, 0.4565], ["N", 0.1667, 0.1667, 0.4565], ["N", 0.3333, 0.5, 0.4565], ["N", 0.5, 0.8333, 0.4565], ["N", 0.5, 0.3333, 0.4565], ["N", 0.6667, 0.6667, 0.4565], ["N", 0.8333, 1.0, 0.4565], ["N", 0.6667, 0.1667, 0.4565], ["N", 0.8333, 0.5, 0.4565], ["N", 0.0, 0.8333, 0.4565], ["N", 1.0, 0.3333, 0.4565], ["Ga", 0.1667, 0.6667, 0.4163], ["Ga", 0.3333, 1.0, 0.4163], ["Ga", 0.1667, 0.1667, 0.4163], ["Ga", 0.3333, 0.5, 0.4163], ["Ga", 0.5, 0.8333, 0.4163], ["Ga", 0.5, 0.3333, 0.4163], ["Ga", 0.6667, 0.6667, 0.4163], ["Ga", 0.8333, 1.0, 0.4163], ["Ga", 0.6667, 0.1667, 0.4163], ["Ga", 0.8333, 0.5, 0.4163], ["Ga", 0.0, 0.8333, 0.4163], ["Ga", 1.0, 0.3333, 0.4163], ["N", 0.0, 0.5, 0.4032], ["N", 0.1667, 0.8333, 0.4032], ["N", 0.0, 0.0, 0.4032], ["N", 0.1667, 0.3333, 0.4032], ["N", 0.3333, 0.6667, 0.4032], ["N", 0.3333, 0.1667, 0.4032], ["N", 0.5, 0.5, 0.4032], ["N", 0.6667, 0.8333, 0.4032], ["N", 0.5, 0.0, 0.4032], ["N", 0.6667, 0.3333, 0.4032], ["N", 0.8333, 0.6667, 0.4032], ["N", 0.8333, 0.1667, 0.4032], ["Ga", 0.0, 0.5, 0.363], ["Ga", 0.1667, 0.8333, 0.363], ["Ga", 0.0, 0.0, 0.363], ["Ga", 0.1667, 0.3333, 0.363], ["Ga", 0.3333, 0.6667, 0.363], ["Ga", 0.3333, 0.1667, 0.363], ["Ga", 0.5, 0.5, 0.363], ["Ga", 0.6667, 0.8333, 0.363], ["Ga", 0.5, 0.0, 0.363], ["Ga", 0.6667, 0.3333, 0.363], ["Ga", 0.8333, 0.6667, 0.363], ["Ga", 0.8333, 0.1667, 0.363], ["N", 0.1667, 0.6667, 0.3498], ["N", 0.3333, 1.0, 0.3498], ["N", 0.1667, 0.1667, 0.3498], ["N", 0.3333, 0.5, 0.3498], ["N", 0.5, 0.8333, 0.3498], ["N", 0.5, 0.3333, 0.3498], ["N", 0.6667, 0.6667, 0.3498], ["N", 0.8333, 1.0, 0.3498], ["N", 0.6667, 0.1667, 0.3498], ["N", 0.8333, 0.5, 0.3498], ["N", 0.0, 0.8333, 0.3498], ["N", 1.0, 0.3333, 0.3498], ["H", 0.3333, 1.0, 0.3289], ["H", 0.1667, 0.1667, 0.3289], ["H", 0.3333, 0.5, 0.3289], ["H", 0.5, 0.8333, 0.3289], ["H", 0.6667, 0.6667, 0.3289], ["H", 0.6667, 0.1667, 0.3289], ["H", 0.8333, 0.5, 0.3289], ["H", 0.0, 0.8333, 0.3289], ["H", 1.0, 0.3333, 0.3289], ["Ga", 0.9971, 0.4971, 0.9989], ["Ga", 0.1655, 0.8304, 0.9987], ["Ga", 0.0056, 0.0013, 0.998], ["Ga", 0.1772, 0.3327, 0.0006], ["Ga", 0.3325, 0.667, 0.9992], ["Ga", 0.3318, 0.1634, 0.9997], ["Ga", 0.5026, 0.5089, 0.0047], ["Ga", 0.6707, 0.8419, 0.0027], ["Ga", 0.5028, 0.0051, 0.9974], ["Ga", 0.6635, 0.3365, 0.9992], ["Ga", 0.8336, 0.6704, 0.0006], ["Ga", 0.838, 0.168, 0.9996], ["N", 0.1642, 0.6643, 0.0125], ["N", 0.334, 0.9976, 0.0122], ["N", 0.1681, 0.1635, 0.0137], ["N", 0.3347, 0.5054, 0.0147], ["N", 0.4998, 0.8369, 0.0124], ["N", 0.4968, 0.3351, 0.0132], ["N", 0.6725, 0.6749, 0.0152], ["N", 0.8408, 0.0041, 0.0133], ["N", 0.6694, 0.1707, 0.0122], ["N", 0.8326, 0.5023, 0.0124], ["N", 0.0014, 0.8341, 0.0126], ["N", 0.0065, 0.3351, 0.0123], ["Ga", 0.1661, 0.6664, 0.0526], ["Ga", 0.3335, 0.9992, 0.0525], ["Ga", 0.1666, 0.1658, 0.0533], ["Ga", 0.3324, 0.5009, 0.054], ["Ga", 0.4991, 0.834, 0.0529], ["Ga", 0.4993, 0.3324, 0.0534], ["Ga", 0.6685, 0.6684, 0.0545], ["Ga", 0.8357, 0.0014, 0.0532], ["Ga", 0.6667, 0.1667, 0.0525], ["Ga", 0.8334, 0.5003, 0.0529], ["Ga", 0.0006, 0.8341, 0.0528], ["Ga", 0.001, 0.3338, 0.0527], ["N", 0.0, 0.5, 0.0665], ["N", 0.1667, 0.8333, 0.0665], ["N", 0.0, 0.0, 0.0665], ["N", 0.1667, 0.3333, 0.0665], ["N", 0.3333, 0.6667, 0.0665], ["N", 0.3333, 0.1667, 0.0665], ["N", 0.5, 0.5, 0.0665], ["N", 0.6667, 0.8333, 0.0665], ["N", 0.5, 0.0, 0.0665], ["N", 0.6667, 0.3333, 0.0665], ["N", 0.8333, 0.6667, 0.0665], ["N", 0.8333, 0.1667, 0.0665], ["Ga", 0.0, 0.5, 0.1067], ["Ga", 0.1667, 0.8333, 0.1067], ["Ga", 0.0, 0.0, 0.1067], ["Ga", 0.1667, 0.3333, 0.1067], ["Ga", 0.3333, 0.6667, 0.1067], ["Ga", 0.3333, 0.1667, 0.1067], ["Ga", 0.5, 0.5, 0.1067], ["Ga", 0.6667, 0.8333, 0.1067], ["Ga", 0.5, 0.0, 0.1067], ["Ga", 0.6667, 0.3333, 0.1067], ["Ga", 0.8333, 0.6667, 0.1067], ["Ga", 0.8333, 0.1667, 0.1067], ["N", 0.1667, 0.6667, 0.1199], ["N", 0.3333, 1.0, 0.1199], ["N", 0.1667, 0.1667, 0.1199], ["N", 0.3333, 0.5, 0.1199], ["N", 0.5, 0.8333, 0.1199], ["N", 0.5, 0.3333, 0.1199], ["N", 0.6667, 0.6667, 0.1199], ["N", 0.8333, 1.0, 0.1199], ["N", 0.6667, 0.1667, 0.1199], ["N", 0.8333, 0.5, 0.1199], ["N", 0.0, 0.8333, 0.1199], ["N", 1.0, 0.3333, 0.1199], ["Ga", 0.1667, 0.6667, 0.1601], ["Ga", 0.3333, 1.0, 0.1601], ["Ga", 0.1667, 0.1667, 0.1601], ["Ga", 0.3333, 0.5, 0.1601], ["Ga", 0.5, 0.8333, 0.1601], ["Ga", 0.5, 0.3333, 0.1601], ["Ga", 0.6667, 0.6667, 0.1601], ["Ga", 0.8333, 1.0, 0.1601], ["Ga", 0.6667, 0.1667, 0.1601], ["Ga", 0.8333, 0.5, 0.1601], ["Ga", 0.0, 0.8333, 0.1601], ["Ga", 1.0, 0.3333, 0.1601], ["N", 0.0, 0.5, 0.1732], ["N", 0.1667, 0.8333, 0.1732], ["N", 0.0, 0.0, 0.1732], ["N", 0.1667, 0.3333, 0.1732], ["N", 0.3333, 0.6667, 0.1732], ["N", 0.3333, 0.1667, 0.1732], ["N", 0.5, 0.5, 0.1732], ["N", 0.6667, 0.8333, 0.1732], ["N", 0.5, 0.0, 0.1732], ["N", 0.6667, 0.3333, 0.1732], ["N", 0.8333, 0.6667, 0.1732], ["N", 0.8333, 0.1667, 0.1732], ["Ga", 0.0, 0.5, 0.2134], ["Ga", 0.1667, 0.8333, 0.2134], ["Ga", 0.0, 0.0, 0.2134], ["Ga", 0.1667, 0.3333, 0.2134], ["Ga", 0.3333, 0.6667, 0.2134], ["Ga", 0.3333, 0.1667, 0.2134], ["Ga", 0.5, 0.5, 0.2134], ["Ga", 0.6667, 0.8333, 0.2134], ["Ga", 0.5, 0.0, 0.2134], ["Ga", 0.6667, 0.3333, 0.2134], ["Ga", 0.8333, 0.6667, 0.2134], ["Ga", 0.8333, 0.1667, 0.2134], ["N", 0.1667, 0.6667, 0.2266], ["N", 0.3333, 1.0, 0.2266], ["N", 0.1667, 0.1667, 0.2266], ["N", 0.3333, 0.5, 0.2266], ["N", 0.5, 0.8333, 0.2266], ["N", 0.5, 0.3333, 0.2266], ["N", 0.6667, 0.6667, 0.2266], ["N", 0.8333, 1.0, 0.2266], ["N", 0.6667, 0.1667, 0.2266], ["N", 0.8333, 0.5, 0.2266], ["N", 0.0, 0.8333, 0.2266], ["N", 1.0, 0.3333, 0.2266], ["H", 0.3333, 1.0, 0.2475], ["H", 0.1667, 0.1667, 0.2475], ["H", 0.3333, 0.5, 0.2475], ["H", 0.5, 0.8333, 0.2475], ["H", 0.6667, 0.6667, 0.2475], ["H", 0.6667, 0.1667, 0.2475], ["H", 0.8333, 0.5, 0.2475], ["H", 0.0, 0.8333, 0.2475], ["H", 1.0, 0.3333, 0.2475], ["O", 0.5906, 0.8987, 0.8618], ["Si", 0.0084, 0.8186, 0.6241], ["Si", 0.4808, 0.7769, 0.842], ["Si", 0.6717, 0.646, 0.8279], ["La", 0.5262, 0.1817, 0.7316], ["O", 0.8594, 0.6835, 0.614], ["O", 0.5287, 0.3773, 0.7593], ["O", 0.8626, 0.0447, 0.8745], ["O", 0.4168, 0.2714, 0.8884], ["O", 0.3835, 0.0792, 0.6647], ["O", 0.0119, 0.9639, 0.614], ["La", 0.9324, 0.8561, 0.6919], ["O", 0.3323, 0.066, 0.8341], ["O", 0.6737, 0.0186, 0.9098], ["Si", 0.1079, 0.4703, 0.6905], ["La", 0.0271, 0.963, 0.8572], ["La", 0.7609, 0.5906, 0.7542], ["O", 0.8235, 0.1625, 0.6176], ["O", 0.8084, 0.7743, 0.8438], ["Si", 0.7114, 0.0368, 0.877], ["O", 0.5804, 0.6656, 0.6607], ["O", 0.5327, 0.5578, 0.9674], ["O", 0.1149, 0.5701, 0.8928], ["O", 0.0334, 0.1459, 0.8227], ["O", 0.7167, 0.8233, 0.7364], ["La", 0.9918, 0.1441, 0.644], ["O", 0.1187, 0.9914, 0.8001], ["O", 0.6805, 0.8385, 0.9638], ["O", 0.3289, 0.7087, 0.8573], ["O", 0.2017, 0.5787, 0.667], ["O", 0.3063, 0.4059, 0.9094], ["Si", 0.3677, 0.8013, 0.7878], ["O", 0.4094, 0.3421, 0.8108], ["La", 0.3334, 0.4958, 0.6417], ["O", 0.9594, 0.2757, 0.9132], ["O", 0.9518, 0.8312, 0.7406], ["O", 0.1454, 0.2258, 0.7734], ["O", 0.5288, 0.6609, 0.8359], ["O", 0.3167, 0.6633, 0.6151], ["O", 0.6485, 0.5111, 0.8464], ["La", 0.1577, 0.4489, 0.9372], ["O", 0.6251, 0.6842, 0.9217], ["Si", 0.6454, 0.8235, 0.6485], ["La", 0.4526, 0.3611, 0.9405], ["La", 0.1674, 0.6847, 0.7381], ["O", 0.8111, 0.6064, 0.6967], ["O", 0.9728, 0.6093, 0.7684], ["O", 0.8434, 0.1586, 0.9622], ["Si", 0.8762, 0.9254, 0.7463], ["O", 0.6186, 0.2968, 0.8037], ["O", 0.3386, 0.1528, 0.9616], ["Si", 0.6679, 0.6923, 0.9536], ["Si", 0.2066, 0.7205, 0.8767], ["O", 0.7763, 0.4764, 0.9085], ["O", 0.4227, 0.8512, 0.7571], ["La", 0.1661, 0.2508, 0.7227], ["O", 0.1412, 0.8143, 0.6105], ["O", 0.1497, 0.106, 0.6754], ["O", 0.6665, 0.8322, 0.6157], ["O", 0.1098, 0.7524, 0.8559], ["La", 0.6537, 0.4969, 0.6457], ["Si", 0.2788, 0.0187, 0.8035], ["La", 0.6255, 0.1412, 0.6478], ["Si", 0.0474, 0.0912, 0.7928], ["O", 0.6968, 0.6365, 0.7962], ["O", 0.9002, 0.9867, 0.7775], ["O", 0.0274, 0.0046, 0.9603], ["O", 0.1572, 0.3105, 0.6144], ["O", 0.743, 0.3889, 0.7273], ["O", 0.5425, 0.881, 0.6597], ["O", 0.2617, 0.8649, 0.7956], ["La", 0.7438, 0.2531, 0.9343], ["O", 0.7995, 0.9232, 0.6633], ["O", 0.0615, 0.3128, 0.6806], ["O", 0.254, 0.6343, 0.7879], ["O", 0.7353, 0.3652, 0.6725], ["O", 0.9599, 0.8308, 0.9018], ["O", 0.6122, 0.0783, 0.7051], ["La", 0.201, 0.9894, 0.9309], ["O", 0.9722, 0.4762, 0.9607], ["O", 0.9554, 0.053, 0.7241], ["O", 0.2275, 0.3292, 0.8587], ["O", 0.4026, 0.3328, 0.6628], ["La", 0.7392, 0.6384, 0.8872], ["O", 0.191, 0.4894, 0.7197], ["Si", 0.2761, 0.2865, 0.8866], ["O", 0.2324, 0.3403, 0.9647], ["La", 0.292, 0.8217, 0.651], ["O", 0.8065, 0.6811, 0.9613], ["O", 0.2799, 0.8366, 0.9015], ["O", 0.5023, 0.4953, 0.6125], ["La", 0.2422, 0.4053, 0.8117], ["O", 0.466, 0.9973, 0.6152], ["La", 0.5385, 0.8594, 0.7115], ["Si", 0.8164, 0.4611, 0.6987], ["O", 0.6424, 0.3428, 0.9621], ["O", 0.3016, 0.8091, 0.703], ["O", 0.7222, 0.182, 0.8666], ["La", 0.9781, 0.6393, 0.9308], ["O", 0.6579, 0.3303, 0.616], ["O", 0.3476, 0.2002, 0.7101], ["O", 0.1431, 0.8115, 0.9609], ["O", 0.3801, 0.1287, 0.7797], ["La", 0.5502, 0.2602, 0.8487], ["La", 0.4668, 0.834, 0.9321], ["La", 0.0453, 0.6242, 0.8122], ["O", 0.3235, 0.6612, 0.9613], ["La", 0.9023, 0.0428, 0.9285], ["O", 0.9832, 0.5037, 0.6995], ["La", 0.9929, 0.3104, 0.8663], ["Si", 0.3225, 0.1756, 0.6762], ["O", 0.0358, 0.8082, 0.656], ["Si", 0.4905, 0.3008, 0.7886], ["O", 0.0582, 0.4422, 0.8276], ["O", 0.5116, 0.0078, 0.9594], ["O", 0.1452, 0.131, 0.8965], ["O", 0.4799, 0.8456, 0.8125]]}, "definitions": "The barrier for holes is the channel's valence edge less the insulator's, and that for electrons is the insulator's conduction edge less the channel's. By our own rule, the glass's valence edge passes over one filled level for every 20 anions, which in oxides usually puts it 0.2 to 0.7 eV under the highest, and with nitrogen can put it further. Its conduction edge passes over up to as many empty levels that are spread over fewer than ten atoms.", "run_times": ["r²SCAN and HSE06 on the channel's crystal (4 atoms): 11 s on 16 vCPUs (Intel Xeon).", "melt, quench and vibrations of the glass with PET-MAD, 6 runs (100 atoms): 1,531 to 2,599 s each on 4 vCPUs (AMD EPYC).", "r²SCAN relaxation of the glass in the DFT code, 6 runs (100 atoms): 172 to 604 s each on 16 vCPUs (AMD EPYC, Intel Xeon).", "levels of the glass in the DFT code, once with HSE06 and twice with dielectric-dependent PBE0, 6 runs (100 atoms): 292 to 605 s each on 16 vCPUs (AMD EPYC, Intel Xeon).", "melt and quench of the insulator on the channel with PET-MAD, 10 runs (285 atoms): 724 to 1,860 s each on 16 vCPUs (AMD EPYC, Intel Xeon).", "r²SCAN relaxation of the stack in the DFT code, 10 runs (375 atoms): 488 to 1,026 s each on 16 vCPUs (AMD EPYC, Intel Xeon)."]}